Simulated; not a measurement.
{"formula": "Ag4In5Ga2", "space_group": "P-1", "property": "plasma frequency and Fermi velocity", "method": {"name": "r²SCAN", "program": "The DFT code and BoltzTraP2 26.3.1", "known_error": "In our tests on 28 metals, its plasma frequencies missed the measured ones by 13% in the median and were mostly too high, most of all in the magnets Fe and FeSn, at 1.7 and 2.6 times the measured."}, "notes": ["BoltzTraP2 interpolated the bands from 10660 irreducible k-points. The sums over the Fermi surface are at 300 K, without spin–orbit coupling. The plasma frequency is Drude's, unscreened. All electrons are taken to have one mean free path λ, which isn't calculated. Correlations that make electrons heavier are left out."], "structure": {"cell": {"a": 3.028, "b": 8.853, "c": 9.044, "alpha": 103.08, "beta": 90.51, "gamma": 100.42}, "sites": [["Ag", "2i", 0.3445, 0.7028, 0.8697], ["Ag", "2i", 0.3685, 0.7478, 0.4272], ["In", "1a", 0, 0, 0], ["In", "2i", -0.0021, 0.9741, 0.667], ["In", "2i", 0.1887, 0.3493, 0.8629], ["Ga", "2i", 0.2117, 0.4088, 0.384]], "relaxed_in": "r²SCAN", "starting_structure": "a calculated one from the Alexandria database"}, "values": {"plasma_frequency_eV": 6.4, "rms_fermi_velocity_1e5_m_per_s": 9.97, "resistivity_times_mean_free_path_1e-16_ohm_m2": 12.9, "lowest_plasma_frequency_eV": 5.86, "highest_plasma_frequency_eV": 7.07, "resistivity_times_mean_free_path_along_best_axis_1e-16_ohm_m2": 10.5, "resistivity_times_mean_free_path_along_worst_axis_1e-16_ohm_m2": 15.4}, "ground_state": {"method": "r²SCAN", "program": "dft", "energy_above_hull_meV_per_atom": 74, "magnetic_order": "none"}, "notes_on_the_results": {"notes": ["The plasma frequency is 7.07 eV at 9° from a, 6.20 at 20° from [011] and 5.86 at 17° from [11−1], with a root mean square of 6.40. On their own k-mesh, these sums have 0.33 states per eV and atom at the Fermi level.", "The resistivity times λ is 10.5 × 10⁻¹⁶ Ω m² at 11° from a, 13.8 at 6° from [011] and 15.4 at 3° from [11−1], with a harmonic mean of 12.9."]}, "run_times": {"this_property": ["r²SCAN single point with band energies, 20 runs (11 atoms, 208 k-points): from 14 s (bands at 506 k-points) to 95 s (bands at 1,184 k-points) on 16 vCPUs, summing to 14 min.", "BoltzTraP2, band interpolation and Boltzmann transport, 3 runs (11 atoms): from 11 s (6 bands, 181 irreducible k-points) to 24 s (7 bands, 1,352 irreducible k-points) on 4 vCPUs (Intel Xeon), summing to 53 s.", "BoltzTraP2, band interpolation and Boltzmann transport, 2 runs (11 atoms, 7 bands): 48 s (3,613 irreducible k-points) and 8.1 min (10,660 irreducible k-points) on 32 vCPUs (AMD EPYC).", "Together these used 8.5 vCPU-hours."]}}